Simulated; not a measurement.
{"formula": "SrNi", "space_group": "P6_3/mmc", "property": "magnetic moments under pressure", "method": {"name": "r²SCAN+rVV10, from cells of slightly less and more volume with the shape and atoms relaxed, at 0 K", "program": "dft", "known_error": "In our tests of r²SCAN on three strongly magnetic metals, the net moment's fall with pressure was within 12% of the measured one in two of them, but three times too small in YFe₂, and in 29 crystals whose d ln m/d ln V was 1 or more, another meta-GGA found no magnetic order in half, and typically differed by a factor of two in the rest."}, "notes": ["Its molecules, chains or layers are only weakly bound to one another, so the modulus, and any slope per GPa, is rough."], "caution": "The crystal's structure or ground state is in some doubt; see the notes after the results.", "values": {"log_moment_slope_with_log_volume": 3.28, "hydrostatic_bulk_modulus_GPa": 28.2}, "structure": {"cell": {"a": 4.05, "c": 15.84}, "sites": [["Sr", "4f", "1/3", "2/3", 0.6234], ["Ni", "2b", 0, 0, 0.25], ["Ni", "2c", "1/3", "2/3", 0.25]], "relaxed_in": "r²SCAN+rVV10", "starting_structure": "a calculated one from the Open Quantum Materials Database"}, "ground_state": {"method": "r²SCAN+rVV10", "program": "dft", "energy_above_hull_meV_per_atom": 8, "magnetic_order": "antiferromagnetic", "kind_of_order_is_decided_in_this_method": false}, "notes_on_the_results": {"notes": ["With 2% less and more volume (steps of 0.02 in ln V), and the shape and atoms relaxed, in the same magnetic order, the pressure changes by +0.59 and −0.54 GPa, which is a bulk modulus of 28.2 GPa. Each 1% of volume changes a by 0.24% and c by 0.52%.", "The integral of the spin density's size, which is 0.18 μB per atom, changes by −6.73% when squeezed and by +6.39% when stretched, so d ln m/d ln V is 3.28.", "The remaining notes are on the crystal's structure and ground state.", "The magnetic order is undecided, since the lowest states are too close to rank with confidence. DFT often gives a metal weak moments that the real one lacks, so this one's may not be real."]}, "run_times": {"this_property": ["r²SCAN+rVV10 relaxation in a fixed cell, 5 runs (8 atoms, 576 k-points, spin-polarised): from 24 s (1 step) to 45 s (3 steps) on 16 vCPUs (AMD EPYC), summing to 2.8 min."]}}